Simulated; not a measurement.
{"formula": "Ru2B3", "space_group": "P6_3/mmc", "property": "vacancy", "of": {"defect": "B vacancy", "site": ["B", "2c", "1/3", "2/3", 0.25], "charge": 0}, "method": {"name": "r²SCAN supercell, relaxed in a fixed cell", "program": "dft", "known_error": "In 25 pure metals the vacancy's energy was 0.3 eV from the measured one on average and up to 1.1 eV off; no alloy or metallic compound was checked, and of magnetic compounds only two oxides, whose O vacancies were 0.3 and 0.9 eV too high."}, "notes": ["It is in a supercell of 90 atoms that repeats every 8.7 Å.", "In the compound the chemical potential of B is at most its element's, and wherever it is lower, the vacancy costs less by as much.", "An element's sites are numbered in the order in which the structure lists them."], "structure": {"cell": {"a": 2.907, "c": 12.769}, "sites": [["Ru", "4f", "1/3", "2/3", 0.64], ["B", "2c", "1/3", "2/3", 0.25], ["B", "4f", "1/3", "2/3", 0.0307]], "relaxed_in": "r²SCAN", "starting_structure": "a measured one from the Crystallography Open Database"}, "values": {"formation_energy_with_its_atom_put_in_its_element_eV": 0.69, "the_same_with_no_atom_moved_eV": 0.83, "element_as": "α-rhombohedral B (space group R-3m)", "change_of_net_moment_muB": 0.0}, "ground_state": {"method": "r²SCAN", "program": "dft", "energy_above_hull_meV_per_atom": 0, "magnetic_order": "none"}, "notes_on_the_results": {"notes": ["Of the sites that DFT relaxed, the cheapest is B1.", "Relaxing moves the nearest atoms: 6 Ru by 0.01 Å outwards on average.", "A learned potential (PET-OMat) gave DFT its first guesses, and found no other low minimum by pushing the atoms around this vacancy. Also relaxed: B2, 0.74 eV higher (its largest move is B's 0.11 Å)."]}, "run_times": {"this_property": ["The learned potential PET-OMat, relaxations of a supercell with a vacancy (89 atoms, 2 defect positions): 28 s on 16 vCPUs (Intel Xeon).", "r²SCAN relaxation in a fixed cell, 3 runs (3×3×3 k-mesh, 4 steps): from 2.4 min to 4.7 min (both of those: 89 atoms) on 16 vCPUs, summing to 10 min.", "r²SCAN single point, 7 runs (89 atoms): from 33 s (3×3×3 k-mesh) to 5.6 min (245 k-points) on 16 vCPUs, summing to 20 min.", "r²SCAN single point, 2 runs (10 atoms): 8 s (243 k-points) and 11 s (2,205 k-points) on 4 vCPUs (Intel Xeon).", "Together these used 8.2 vCPU-hours.", "Its runs, timed or not, include those on the perfect crystal, but not any shared ones behind its element's energy."]}}